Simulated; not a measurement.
{"material": "amorphous SiO₂/largely crystalline HfO₂ with an oxide layer of 50% Al and 50% Sn", "family": "dipole layers between amorphous silica and largely crystalline hafnia", "design": {"dopant": "Al", "codopant": "Sn", "share": 50}, "added_cations_1e14_per_cm2": {"Al": 3.63, "Sn": 3.63}, "method": "Learned potentials made this structure. NEP89 quenched the two films, and PET-MAD relaxed them, and then, with every mass set to 25 u, melted the middle of the stack at 5000 K, held it at 3200 K for 4.5 ps, cooled it to 1400 K in 9 ps and then to 100 K, and relaxed it. r²SCAN at 500 eV (PAW, Γ point, dipole correction) then relaxed it for up to 12 steps, towards 0.12 eV/Å. Atoms tagged 0 stayed where the potentials put them, and those tagged 2 moved as one body. The undoped stacks' and crystalline oxides' values were calculated beforehand in the DFT code, with the same PAW files. A threshold shift is the vacuum step of a blank, which is the same stack with a layer of HfO₂, less this stack's.", "check_against_measurements": "This method missed its check: for six elements, differences between mean shifts were 0.32 V off, where 0.25 was allowed and predicting no change gives 0.44. That supports a large change's direction, and not its size. The other quantities are unchecked. Measured with Al alone, in other stacks: +40 mV for each 10¹⁴/cm² (Suarez-Segovia et al., IEEE Electron Device Letters), and +0.12 V for 0.56 nm of its oxide (Zheng et al., IEEE Transactions on Electron Devices, 2022). No measured shift was compared for Sn.", "limits": "There is no silicon channel, gate metal or fixed charge, and the layer was put at the interface by hand. The potentials have no explicit long-range electrostatics. PET-MAD's energies favour large dipoles more than r²SCAN's do, so it probably exaggerates differences between layers. The slab's free faces can set its gap. The melt's height is fixed by an assumed volume for each oxide, which the added thickness mostly repeats.", "note": "This is one small glass. Its step scatters from glass to glass by 0.6 to 1.2 V, depending on the layer, so only the mean of many is a prediction. A state's shares are as the DFT code divides it among the atoms, and another division would give other shares.", "zero_of_the_shifts": "The blank only adds HfO₂ to HfO₂, which should shift nothing, yet its vacuum step lies 0.26 ± 0.05 V from that of the stack with no layer, for an unknown cause. So the zero of these shifts is unsure by about that much, and those from the blank were mostly more negative than the measured ones.", "threshold_shift_of_all_cells_V": {"mean": 0.034, "standard_error": 0.079, "cells": 118, "mean_from_the_stack_with_no_layer": 0.298}, "r2SCAN": {"vacuum_step_hafnia_less_silica_eV": 0.896, "slab_gap_eV": 2.919, "highest_filled_state_shares": {"O": 0.94, "Si": 0.0, "Hf": 0.05, "Al": 0.01, "Sn": 0.01}, "lowest_empty_state_shares": {"O": 0.62, "Si": 0.19, "Hf": 0.01, "Al": 0.01, "Sn": 0.16}, "threshold_shift_V": -1.871, "largest_force_left_eV_per_angstrom": 0.08, "dopants": {"Al": {"effective_coordination_number": 4.4, "oxygen_bond_angstrom": 1.825, "share_of_its_oxygens_on_Si": 0.31, "share_of_its_oxygens_on_Hf": 0.56}, "Sn": {"effective_coordination_number": 4.91, "oxygen_bond_angstrom": 2.027, "share_of_its_oxygens_on_Si": 0.44, "share_of_its_oxygens_on_Hf": 0.31}}, "Si_O_Si_bridges": 40, "oxygens_on_one_Si": 15, "O_O_bonds": 0}, "structure_from_the_learned_potentials": {"cell_angstrom": [10.5, 10.5, 29.0], "elements": "O O O O O O Si O Si Si Si O O O O O Si Si Si O O O O O O Si Si Si O O O Si O O O O Si O O O O Si O O O O Si Si O O Si Si O O Si O O O O O Si Si Si Si O O O Si O O O Si O O Hf O O Hf O Hf O O O Hf O Hf O O O O Hf O Hf Hf Hf Hf O O O O O O Hf O O O Hf O Hf O O O O Hf O O Hf Hf O O O Hf O O Hf O Hf O O O Hf Hf O O O Hf Hf O O O O Hf O O O O O Al Sn O O O O Al O O O Al Al Sn Sn O Sn O O O", "tags": "1011100110110100010100100110001000010111100100001000111100111110010101012111221222212211122121112112112221111211222212122112211221112212211122211111111111111111111111", "positions_angstrom": [[7.914, 2.789, 9.599], [5.072, 6.774, 6.479], [5.306, 6.508, 10.115], [5.544, 1.251, 16.526], [1.482, 5.786, 12.23], [7.881, 7.636, 6.142], [1.552, 8.604, 6.485], [7.567, 7.281, 11.05], [3.864, 5.859, 9.834], [4.148, 9.952, 6.317], [8.002, 10.496, 11.615], [2.96, 7.124, 10.361], [2.979, 3.093, 6.386], [4.295, 4.975, 13.545], [3.766, 5.393, 8.209], [9.77, 1.144, 8.574], [4.413, 2.364, 6.618], [7.632, 7.894, 12.612], [8.202, 1.289, 8.978], [3.554, 4.589, 10.7], [1.189, 4.68, 7.968], [5.832, 3.13, 6.31], [0.921, 0.684, 12.137], [2.469, 7.542, 7.349], [9.342, 5.638, 5.421], [1.582, 7.002, 11.203], [4.092, 1.467, 11.645], [9.357, 4.074, 5.868], [6.7, 7.83, 8.334], [0.802, 9.751, 7.348], [0.556, 6.732, 9.976], [0.252, 5.694, 8.829], [4.373, 0.968, 5.77], [9.897, 6.681, 7.829], [2.63, 5.498, 5.886], [7.372, 5.435, 9.142], [3.447, 0.871, 8.771], [5.017, 9.752, 14.859], [0.722, 9.814, 9.871], [6.054, 1.728, 14.115], [1.15, 8.391, 11.98], [7.42, 2.819, 6.59], [1.883, 1.278, 8.588], [4.107, 7.053, 15.298], [0.444, 3.66, 5.78], [4.423, 2.023, 8.206], [1.805, 4.212, 6.512], [0.62, 0.262, 8.587], [6.601, 7.253, 13.782], [3.784, 10.035, 7.91], [9.432, 7.019, 6.289], [6.34, 7.835, 6.756], [7.067, 9.414, 12.376], [9.824, 4.558, 9.549], [6.772, 6.87, 9.683], [3.171, 4.854, 16.009], [8.34, 2.939, 5.182], [7.462, 1.465, 7.523], [7.94, 1.453, 12.271], [3.922, 0.618, 10.272], [6.696, 2.384, 12.815], [8.362, 4.222, 9.092], [4.376, 5.429, 15.084], [3.541, 6.37, 6.934], [8.438, 3.956, 7.266], [7.668, 0.186, 9.995], [2.795, 9.296, 5.612], [6.003, 0.503, 15.178], [5.598, 9.187, 6.192], [1.217, 9.847, 14.486], [0.24, 7.899, 5.745], [0.498, 9.818, 11.469], [7.694, 3.035, 21.8], [2.013, 3.193, 14.129], [2.272, 6.242, 19.531], [3.168, 2.756, 17.826], [7.693, 10.036, 21.801], [3.855, 1.281, 22.297], [3.483, 1.2, 20.138], [1.189, 6.53, 23.392], [7.737, 1.283, 23.757], [10.221, 6.532, 21.998], [10.22, 3.032, 22.001], [7.575, 3.274, 19.666], [2.484, 4.781, 23.769], [1.19, 3.03, 23.393], [8.993, 6.539, 18.135], [3.244, 10.108, 17.952], [8.576, 1.151, 20.074], [7.737, 4.783, 23.756], [6.444, 3.03, 23.387], [8.457, 9.996, 17.979], [9.107, 4.781, 22.285], [2.319, 3.086, 19.665], [9.883, 1.202, 18.326], [7.487, 9.828, 19.737], [0.043, 1.281, 23.813], [1.059, 4.599, 19.424], [8.915, 4.8, 20.277], [5.297, 1.28, 23.818], [5.715, 10.17, 18.84], [0.061, 0.968, 16.516], [1.19, 10.03, 23.393], [0.043, 4.782, 23.815], [2.443, 6.534, 21.811], [5.961, 2.269, 19.326], [10.004, 4.723, 17.428], [6.626, 4.931, 19.124], [4.658, 1.365, 18.245], [10.22, 10.03, 22.002], [0.996, 6.265, 17.639], [2.686, 1.366, 15.612], [4.968, 10.031, 22.005], [6.444, 6.53, 23.386], [2.484, 1.284, 23.77], [5.296, 8.28, 23.818], [4.831, 8.373, 18.425], [9.107, 1.281, 22.285], [3.466, 6.894, 17.933], [2.442, 3.035, 21.81], [7.694, 6.534, 21.8], [7.757, 6.404, 19.686], [9.401, 9.71, 11.692], [2.485, 8.283, 23.767], [3.856, 8.28, 22.296], [8.893, 8.34, 20.12], [10.421, 8.005, 18.125], [5.297, 4.78, 23.818], [7.736, 8.282, 23.755], [0.825, 3.59, 16.712], [2.153, 9.995, 19.744], [7.499, 5.318, 14.487], [0.042, 8.279, 23.815], [4.968, 3.03, 22.005], [3.681, 8.476, 20.119], [6.444, 10.029, 23.387], [9.108, 8.28, 22.285], [6.372, 7.913, 19.569], [8.954, 3.066, 18.158], [1.195, 7.967, 19.74], [4.968, 6.53, 22.004], [3.855, 4.78, 22.297], [2.442, 10.037, 21.811], [3.54, 4.759, 20.199], [9.42, 8.365, 16.112], [2.813, 2.463, 11.801], [9.044, 7.46, 13.328], [2.334, 6.711, 16.394], [1.682, 10.345, 16.469], [3.818, 0.471, 12.876], [0.949, 1.574, 19.561], [0.539, 9.94, 18.495], [5.522, 2.27, 11.67], [7.904, 9.217, 16.475], [5.904, 5.137, 15.558], [8.893, 5.023, 15.743], [1.315, 6.562, 14.89], [5.504, 8.129, 15.089], [2.376, 3.182, 16.078], [0.173, 8.07, 14.558], [2.744, 4.305, 12.543], [1.519, 8.388, 16.688], [2.114, 1.172, 13.634], [7.278, 3.866, 13.151], [6.364, 8.218, 16.677], [7.495, 10.37, 15.278]]}, "structure_after_r2SCAN": {"cell_angstrom": [10.5, 10.5, 29.0], "elements": "O O O O O O Si O Si Si Si O O O O O Si Si Si O O O O O O Si Si Si O O O Si O O O O Si O O O O Si O O O O Si Si O O Si Si O O Si O O O O O Si Si Si Si O O O Si O O O Si O O Hf O O Hf O Hf O O O Hf O Hf O O O O Hf O Hf Hf Hf Hf O O O O O O Hf O O O Hf O Hf O O O O Hf O O Hf Hf O O O Hf O O Hf O Hf O O O Hf Hf O O O Hf Hf O O O O Hf O O O O O Al Sn O O O O Al O O O Al Al Sn Sn O Sn O O O", "tags": "1011100110110100010100100110001000010111100100001000111100111110010101012111221222212211122121112112112221111211222212122112211221112212211122211111111111111111111111", "positions_angstrom": [[7.915, 2.785, 9.602], [5.072, 6.774, 6.479], [5.296, 6.515, 10.086], [5.395, 0.916, 16.455], [1.437, 5.625, 12.127], [7.881, 7.636, 6.142], [1.552, 8.604, 6.485], [7.589, 7.168, 11.011], [3.872, 5.82, 9.846], [4.148, 9.952, 6.317], [7.949, 10.377, 11.56], [2.96, 7.065, 10.389], [2.979, 3.093, 6.386], [4.24, 4.753, 13.499], [3.766, 5.393, 8.209], [9.77, 1.144, 8.574], [4.413, 2.364, 6.618], [7.571, 7.772, 12.578], [8.202, 1.289, 8.978], [3.608, 4.531, 10.687], [1.189, 4.68, 7.968], [5.832, 3.13, 6.31], [0.822, 0.58, 12.121], [2.469, 7.542, 7.349], [9.342, 5.638, 5.421], [1.574, 6.917, 11.205], [4.007, 1.388, 11.61], [9.357, 4.074, 5.868], [6.7, 7.83, 8.334], [0.802, 9.751, 7.348], [0.569, 6.741, 9.945], [0.252, 5.694, 8.829], [4.373, 0.968, 5.77], [9.897, 6.681, 7.829], [2.63, 5.498, 5.886], [7.332, 5.408, 9.067], [3.447, 0.871, 8.771], [4.926, 9.54, 14.651], [0.706, 9.784, 9.845], [6.011, 1.558, 14.1], [1.117, 8.3, 11.951], [7.42, 2.819, 6.59], [1.883, 1.278, 8.588], [3.98, 6.83, 15.204], [0.444, 3.66, 5.78], [4.423, 2.023, 8.206], [1.805, 4.212, 6.512], [0.62, 0.262, 8.587], [6.51, 7.1, 13.688], [3.784, 10.035, 7.91], [9.432, 7.019, 6.289], [6.34, 7.835, 6.756], [7.0, 9.282, 12.284], [9.804, 4.575, 9.546], [6.764, 6.837, 9.658], [3.082, 4.605, 15.939], [8.34, 2.939, 5.182], [7.462, 1.465, 7.523], [7.884, 1.32, 12.24], [3.927, 0.516, 10.241], [6.634, 2.237, 12.804], [8.348, 4.222, 9.103], [4.294, 5.214, 15.039], [3.541, 6.37, 6.934], [8.438, 3.956, 7.266], [7.647, 0.147, 9.937], [2.795, 9.296, 5.612], [5.907, 0.263, 15.078], [5.598, 9.187, 6.192], [1.078, 9.624, 14.423], [0.24, 7.899, 5.745], [0.44, 9.706, 11.438], [7.441, 2.666, 21.706], [1.987, 2.966, 14.042], [2.072, 5.907, 19.436], [2.986, 2.454, 17.752], [7.441, 9.668, 21.707], [3.602, 0.913, 22.204], [3.268, 0.845, 20.029], [0.937, 6.162, 23.299], [7.485, 0.915, 23.664], [9.969, 6.164, 21.905], [9.968, 2.664, 21.907], [7.381, 2.914, 19.572], [2.232, 4.412, 23.675], [0.938, 2.662, 23.299], [8.797, 6.174, 18.06], [3.035, 9.773, 17.842], [8.363, 0.797, 19.991], [7.484, 4.414, 23.662], [6.192, 2.661, 23.294], [8.245, 9.684, 17.901], [8.855, 4.413, 22.191], [2.097, 2.74, 19.586], [9.659, 0.843, 18.265], [7.262, 9.476, 19.655], [-0.209, 0.912, 23.72], [0.839, 4.251, 19.281], [8.7, 4.44, 20.174], [5.045, 0.911, 23.725], [5.488, 9.826, 18.772], [-0.137, 0.689, 16.445], [0.938, 9.661, 23.3], [-0.21, 4.413, 23.721], [2.191, 6.166, 21.718], [5.769, 1.903, 19.241], [9.85, 4.372, 17.394], [6.428, 4.556, 18.995], [4.465, 1.028, 18.162], [9.967, 9.662, 21.908], [0.8, 5.969, 17.54], [2.518, 1.109, 15.589], [4.716, 9.662, 21.912], [6.191, 6.161, 23.293], [2.232, 0.916, 23.676], [5.044, 7.911, 23.724], [4.624, 8.047, 18.332], [8.855, 0.913, 22.192], [3.248, 6.582, 17.83], [2.19, 2.667, 21.716], [7.442, 6.166, 21.706], [7.53, 6.032, 19.589], [9.341, 9.582, 11.607], [2.232, 7.914, 23.673], [3.604, 7.912, 22.202], [8.68, 7.988, 19.999], [10.184, 7.658, 18.081], [5.044, 4.412, 23.724], [7.484, 7.914, 23.661], [0.688, 3.349, 16.558], [1.943, 9.651, 19.662], [7.431, 5.162, 14.436], [-0.21, 7.911, 23.721], [4.716, 2.662, 21.912], [3.466, 8.119, 20.012], [6.192, 9.661, 23.294], [8.855, 7.912, 22.191], [6.162, 7.552, 19.44], [8.785, 2.704, 18.064], [0.983, 7.625, 19.652], [4.716, 6.161, 21.91], [3.602, 4.412, 22.203], [2.19, 9.668, 21.717], [3.298, 4.409, 20.096], [9.219, 8.038, 16.061], [2.726, 2.375, 11.592], [8.97, 7.331, 13.298], [2.152, 6.394, 16.309], [1.481, 10.078, 16.431], [3.708, 0.403, 12.839], [0.739, 1.212, 19.479], [0.348, 9.596, 18.38], [5.452, 2.154, 11.669], [7.726, 8.942, 16.38], [5.831, 4.97, 15.507], [8.781, 4.764, 15.677], [1.196, 6.265, 14.764], [5.359, 7.919, 14.962], [2.269, 2.937, 16.029], [0.08, 7.826, 14.595], [2.69, 4.138, 12.479], [1.291, 8.093, 16.53], [1.997, 0.954, 13.64], [7.211, 3.721, 13.102], [6.179, 7.993, 16.556], [7.393, 10.113, 15.177]]}, "run_times": ["melt and quench of 2 cells with the learned potential PET-MAD, 64 runs (166 atoms): 2,218 to 4,771 s each on 4 vCPUs (AMD EPYC, Intel Xeon).", "r²SCAN relaxation, 128 runs (166 atoms): 93 to 1,556 s each on 16 vCPUs (AMD EPYC, Intel Xeon).", "HSE06 single point, 4 runs (166 atoms): 420 to 564 s each on 16 vCPUs (AMD EPYC)."]}